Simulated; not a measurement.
{"formula": "CeTi2O5", "space_group": "P-1", "property": "band gap", "method": {"name": "HSE06, without phonons or spin–orbit coupling", "program": "dft", "known_error": "In our tests on 44 magnetic insulators of 3d metals, HSE06 missed the measured gap, mostly an edge of absorption, by 0.7 eV on average, and was usually too wide."}, "notes": ["Whether the gap is direct is judged in the zone of the magnetic cell, which is twice as large as the crystal's primitive cell and folds its bands.", "HSE06 can hold up moments and open a false gap in a compound that is really a metal, as many with one d electron or a mixed valence are.", "The remaining notes are on the crystal's structure and ground state.", "r²SCAN+U can choose the wrong magnetic order, or give one to a crystal that really has none.", "With a U, an order of the d orbitals can distort a crystal far more than it really does."], "caution": "The crystal's structure or ground state is in some doubt; see the notes after the results.", "structure": {"cell": {"a": 3.699, "b": 5.017, "c": 11.742, "alpha": 89.68, "beta": 89.93, "gamma": 89.96}, "sites": [["Ce", "2i", 0.2489, 0.3534, 0.2573], ["Ti", "2i", 0.2503, 0.1101, 0.9043], ["Ti", "2i", 0.253, 0.1177, 0.5927], ["O", "2i", 0.2474, 0.0469, 0.4192], ["O", "2i", 0.2497, 0.0195, 0.0745], ["O", "2i", 0.2502, 0.4505, 0.876], ["O", "2i", 0.2507, 0.9669, 0.7577], ["O", "2i", 0.2523, 0.4675, 0.6331]], "relaxed_in": "r²SCAN+U (U = 1 eV on Ce and 1.4 eV on Ti)", "starting_structure": "a calculated one, made by putting other elements into a structure from the Materials Project or the Crystallography Open Database and relaxing it with the learned potential PET-OMat"}, "values": {"band_gap_eV": 0.87, "gap_type": "indirect, but nearly direct", "least_direct_gap_eV": 0.89, "sizes_of_the_largest_moments_within_atomic_spheres_μB": {"Ce": 0.94, "Ti": 0.6}}, "ground_state": {"method": "r²SCAN+U", "program": "dft", "energy_above_hull_meV_per_atom": 65, "band_gap_eV": 0.42, "magnetic_order": "antiferromagnetic", "kind_of_order_is_decided_in_this_method": false}, "notes_on_the_results": {"notes": ["The remaining notes are on the crystal's structure and ground state.", "The crystal's structure is within 0.1 Å of space group P2_1/m.", "The crystal's relaxation began in space group Pmmn with 16 atoms in the primitive cell, and didn't keep that symmetry.", "Against the structure on which the magnetic orders were first compared, the lowest one's relaxation strains the crystal by up to 1.5% and shifts atoms by up to 0.09 Å."]}, "run_times": {"this_property": ["HSE06 single point with band energies, 2 runs (32 atoms, 18 k-points, bands at 6 k-points, spin-polarised): 62 min to 2.6 h each on 16 vCPUs (Intel Xeon).", "PBEsol+U single point, 2 runs (32 atoms, 8 k-points, spin-polarised): 42 to 81 s each on 4 vCPUs (Intel Xeon).", "PBEsol+U single point (32 atoms, 8 k-points, spin-polarised): 11 min on 16 vCPUs (Intel Xeon).", "PBEsol+U search for the lowest filling of the orbitals (32 atoms, 8 k-points, spin-polarised, light settings): 7.5 min on 4 vCPUs (Intel Xeon).", "Together these used 61 vCPU-hours."]}}